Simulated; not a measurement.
{"step": "CH3CH2CH2* → CH3CH2CH* + H*", "face": "Ni(111)", "about": "Part of a network of reactions for the thermal atomic layer deposition of Ni on itself. The slab was cut from the crystal at rev-vdW-DF2's lattice (a = 3.497 Å), and is 6.1 Å thick, with its lowest 50% of atoms held. It's a magnet in rev-vdW-DF2, with up to 0.7 μB on an atom, and the learned potentials that proposed its structures take no spin. In rev-vdW-DF2's tests of this slab with Cl, CO and an adatom, a finer k-mesh than the energies' moved an energy of adsorption by up to 0.01 eV (0.8%), a wider cell (where the site was the same) by 0.007 eV (0.4%), and more held layers by 0.01 eV (0.6%), where the percentages are of those energies' mean size. r²SCAN+rVV10 makes the clean slab a stronger magnet than rev-vdW-DF2 does (0.81 μB an atom against 0.65), and can stand apart on it: counted from CH₄ and H₂, it puts a C atom 0.48 eV higher, against at most 0.13 on the pure metals without spin.", "method": "Plane-wave PAW DFT in our DFT code. rev-vdW-DF2 made the structures and vibrations, from starts that learned potentials proposed, and r²SCAN+rVV10, optB88-vdW and RPBE are single points on those structures. optB88-vdW is close kin to rev-vdW-DF2, so their agreement shows little, and RPBE has no dispersion, so it binds large fragments too weakly. A star marks what is adsorbed. Each fragment is alone in its cell on a clean face, where a film that grows is crowded and rough. Energies are electronic, with no zero-point energy unless they say so. The slab is Ni64, with its lowest 32 atoms held, in a cell of 0.85 nm² by 22.5 Å, with a dipole correction. Its k-mesh is 2×2 shifted for structures and 3×3 shifted for energies, which are extrapolated from a Gaussian smearing of 0.2 eV. Each energy had a search for lower electronic states. rev-vdW-DF2's also tested for a magnet, and the other methods have spin only where it found one. Wavenumbers are with the slab held still, so by the reduced mass the stretch of a bond to one of its atoms is too low, by up to about half where that atom is much the lighter. Reactants and products are each at their lowest found, and apart, from runs that aren't among those timed here. Atoms count as bonded within 1.22 times the sum of their covalent radii plus 0.1 Å, and hollows of different stacking aren't told apart.", "search": "The learned potential PET-MAD began 18 scans and 40 guesses with the bonds half made, and refined the lowest, which it also tried at 24 other places. Another learned potential climbed from 32 copies of the lowest tops. DFT tried 4 of the lowest paths, and a lower one may exist. Moves between sites and conformers are taken to be faster than the step. One calculator jumped between all these structures, which is the likely cause of any warning on its trajectory's energy.", "known_errors": ["Against 15 barriers of small molecules on Ru, Rh, Ir and NiAl, derived from measurements (three are those of functionals that match molecular beams, one of them RPBE), the mean absolute error was 0.41 eV (46% of the mean size) in rev-vdW-DF2, 0.50 (55%) in r²SCAN+rVV10, 0.35 (39%) in optB88-vdW and 0.16 (18%) in RPBE. On average rev-vdW-DF2 put the 7 from the gas 0.56 eV (77%) too low, the 5 splittings on the surface 0.29 eV (31%) too low and the 3 recombinations 0.28 eV (22%) too high. In rev-vdW-DF2, 29 differences between them of over 0.2 eV (0.87 on average) were 58% off, and 86% had the right sign. So rev-vdW-DF2 missed our pass mark (0.2 eV and 25%, with differences under 50% off and 85% right in sign). RPBE met it. Trends between faces are barely tested. No measured case had a halogen, a precursor or a large ligand, or was on Mo or a silicide.", "A random 162 steps were searched again on PET-MAD alone, about three times as hard and from another seed. In rev-vdW-DF2 its top was over 0.1 eV lower (about 14% of a typical barrier) in 24, and that much higher in 11. Only 10 of the lower ones were converged saddles that lead to the products, and those were at most 0.5 eV lower.", "As a test of the program alone, VASP made r²SCAN+rVV10 single points on the same structures for 1099 steps of smaller fragments without spin. Its barriers differed from our DFT code's by a mean 0.004 eV (0.6% of their mean size), and by at most 0.03."], "outcome": "The top is a saddle that was converged on DFT's forces, with a negative curvature along its mode. DFT relaxations from its two sides gave the structures before and after it. Those could stop at 0.05 eV/Å, so either may be a shelf and no true minimum.", "top_above_the_reactants_eV": {"rev-vdW-DF2": 0.41, "r²SCAN+rVV10": 0.48, "optB88-vdW": 0.44, "RPBE": 0.39, "range": "0.09 eV, 21% of their mean size (0.07 eV without RPBE)"}, "reaction_energy_eV": {"rev-vdW-DF2": -0.28, "r²SCAN+rVV10": -0.18, "optB88-vdW": -0.26, "RPBE": -0.31, "range": "0.13 eV, 50% of their mean size (0.10 eV without RPBE)", "signs": "agree"}, "rates": {"about": "By transition-state theory, at kT/h over the highest in free energy of the top and the two sides, with no tunnelling, diffusion or count of equivalent paths. Where two fragments meet, a constant is per site, and is to be multiplied by both coverages. The adsorbate's atoms vibrate harmonically on a rigid slab, with imaginary modes and those under 50 cm⁻¹ raised to that, which understates the entropy of what is loosely bound.", "°C": [200, 300, 400], "forward": {"rev-vdW-DF2_zero_point_change_to_the_top_eV": -0.11, "rev-vdW-DF2_prefactor_over_the_top_at_300_°C_per_s": "1.2e+13", "log10_rate_constant_per_s": {"rev-vdW-DF2": [9.8, 10.4, 10.8], "r²SCAN+rVV10": [9.0, 9.8, 10.3], "optB88-vdW": [9.5, 10.2, 10.6], "RPBE": [10.0, 10.6, 11.0], "range": [1.0, 0.8, 0.7], "range_without_RPBE": [0.8, 0.6, 0.5]}}, "backward": {"rev-vdW-DF2_zero_point_change_to_the_top_eV": -0.02, "rev-vdW-DF2_prefactor_over_the_top_at_300_°C_per_s": "1.4e+13", "log10_rate_constant_per_s": {"rev-vdW-DF2": [5.9, 7.2, 8.1], "r²SCAN+rVV10": [6.2, 7.4, 8.3], "optB88-vdW": [5.8, 7.2, 8.1], "RPBE": [5.7, 7.1, 8.0], "range": [0.5, 0.3, 0.3], "range_without_RPBE": [0.4, 0.2, 0.2]}}}, "in_rev-vdW-DF2": {"apart": {"CH3CH2CH2*": "C to 3 Ni; C to 1 Ni; H to 1 Ni", "CH3CH2CH*": "C to 3 Ni; H to 1 Ni", "H*": "H to 3 Ni"}, "along_the_path": {"before": {"eV_against_the_top_on_the_structures_mesh": -0.38, "parting_C1–H2_Å": 1.15, "bonded": "C to 3 Ni; H to 1 Ni (×2)"}, "top": {"eV_against_the_top_on_the_structures_mesh": 0.0, "parting_C1–H2_Å": 1.64, "bonded": "C to 3 Ni; H to 1 Ni (×2)"}, "after": {"eV_against_the_top_on_the_structures_mesh": -0.66, "parting_C1–H2_Å": 2.66, "bonded": "C to 3 Ni; H to 3 Ni; H to 1 Ni"}}, "at_the_top": {"bonds_to_the_slab_Å": {"C1–Ni(s)": [1.93, 1.97, 2.07], "H2–Ni(s)": [1.5], "H3–Ni(s)": [1.72]}, "own_bonds_Å": {"C1–H3": 1.17, "C1–C4": 1.53, "C4–C7": 1.53}, "bader_charge_e": -0.31, "bader_charges_e": {"C1": -0.36, "C4": 0.07, "C7": 0.02}, "work_function_eV": {"clean": 5.33, "with_it": 4.62}, "d_band_centre_of_the_bonded_atoms_when_clean_eV": -1.46, "moment_of_the_cell_μB": {"clean": 41.45, "with_it": 40.45}, "largest_move_of_a_slab_atom_Å": 0.09, "wavenumbers_cm-1": "822i 60 95 113 195 227 252 321 391 557 764 825 885 1015 1024 1044 1225 1269 1356 1399 1415 1435 1440 1875 2238 2898 2928 2951 2990 3010", "structure_Å": "C1 0.00 0.00 1.44; H2 1.07 1.24 1.48; H3 -0.91 0.68 1.71; C4 0.33 -0.65 2.79; H5 1.22 -1.29 2.68; H6 0.61 0.16 3.50; C7 -0.85 -1.44 3.36; H8 -1.74 -0.80 3.46; H9 -0.59 -1.82 4.36; H10 -1.10 -2.29 2.71; Ni(s) 1.18 0.71 0.09; Ni(s) -0.08 -1.41 0.06; Ni(s) -1.36 0.71 0.05"}}, "run_times": ["a search for a fragment's poses with the learned potential PET-MAD (74 atoms): 612 s on 16 vCPUs (Intel Xeon).", "a search for a step's saddles with the learned potential PET-MAD (74 atoms): 416 s on 16 vCPUs (Intel Xeon).", "rev-vdW-DF2 search for a saddle and its ends in our DFT code, with the learned potential PET-MAD choosing the steps, 2 runs (74 atoms): 1,494 to 2,669 s each on 16 vCPUs (Intel Xeon).", "rev-vdW-DF2 relaxation of a slab in our DFT code (64 atoms): 78 s on 16 vCPUs (AMD EPYC).", "rev-vdW-DF2 single point on a slab in our DFT code, with a search for lower electronic states, 3 runs (64 to 74 atoms): 145 to 268 s each on 16 vCPUs (AMD EPYC, Intel Xeon).", "r²SCAN+rVV10 single point on a slab in our DFT code, with a search for lower electronic states, 2 runs (64 to 74 atoms): 550 to 749 s each on 16 vCPUs (Intel Xeon).", "optB88-vdW single point on a slab in our DFT code, with a search for lower electronic states, 2 runs (64 to 74 atoms): 158 to 200 s each on 16 vCPUs (AMD EPYC).", "RPBE single point on a slab in our DFT code, with a search for lower electronic states, 2 runs (64 to 74 atoms): 194 to 316 s each on 16 vCPUs (Intel Xeon).", "searches for saddles and their ends with a learned potential, and not DFT (74 atoms): 15 s on one shared H100.", "rev-vdW-DF2 force constants of an adsorbate by finite differences in our DFT code, 2 runs (74 atoms): 538 to 775 s each on 16 vCPUs (AMD EPYC, Intel Xeon)."]}